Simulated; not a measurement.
{"fragment": "H2", "formula": "H2", "covered_by": "Ni*, 15 in the cell, or 13.0 a nm²", "face": "NiSi₂(111)", "about": "Part of a network of reactions for the thermal atomic layer deposition of NiSi2 on itself. The slab was cut from the crystal at rev-vdW-DF2's lattice (a = 5.437 Å), and is 10.9 Å thick, with its lowest 50% of atoms held and Si outermost. In rev-vdW-DF2 it had the lowest surface energy of 18 endings of 9 low-index faces that aren't polar, each in its smallest cell, at chemical potentials midway between those of the film's equilibria with its two neighbouring solids. In rev-vdW-DF2's tests of this slab with Cl, CO and an adatom, a finer k-mesh than the energies' moved an energy of adsorption by up to 0.02 eV (2.5%), a wider cell (where the site was the same) by 0.009 eV (1.1%), and more held layers by 0.01 eV (1.2%), where the percentages are of those energies' mean size.", "method": "Plane-wave PAW DFT in our DFT code. rev-vdW-DF2 made the structures and vibrations, from starts that learned potentials proposed, and r²SCAN+rVV10, optB88-vdW and RPBE are single points on those structures. optB88-vdW is close kin to rev-vdW-DF2, so their agreement shows little. RPBE has no dispersion, so it binds large fragments too weakly, to the slab and to each other. A star marks what is adsorbed. Energies are electronic, with no zero-point energy unless they say so. PET-MAD ran with D3 dispersion. The slab is Ni36Si72, with its lowest 54 atoms held, in a cell of 1.15 nm² by 27.5 Å, with a dipole correction. Its k-mesh is 2×2 shifted for structures and 3×3 shifted for energies, which are extrapolated from a Gaussian smearing of 0.2 eV. Each energy had a search for lower electronic states. rev-vdW-DF2's also tested for a magnet, and the other methods have spin only where it found one. But r²SCAN+rVV10, which favours magnets, was tried with spin on this layer in any case. In a bond or a structure the slab's atoms are marked (s) and the layer's (l), and z is from the slab's highest atom under the layer alone. Atoms count as bonded within 1.22 times the sum of their covalent radii plus 0.1 Å, and hollows of different stacking aren't told apart. Wavenumbers are with the slab held still, so by the reduced mass the stretch of a bond to one of its atoms is too low, by up to about half where that atom is much the lighter. The layer is held still too, so the stretch of a heavy atom's bond to one of its light atoms can be several times too low. The layer serves as the surface. Its atoms stay near their places in the lowest arrangement found in which all touch the slab, and none of the slab's moves by over about 1.8 Å. Each energy is taken against that layer alone. Whatever the equation names is added to the whole layer. Whether such a layer would form, or last at a process's temperature, isn't tested here.", "the_layer_alone_in_rev-vdW-DF2": {"copies_by_their_bonds": {"Ni to 3 Ni and 4 Si": 9, "Ni to 1 Ni and 3 Si": 6}, "contacts_of_bonding_length_between_copies": {"Ni–Ni": 18}, "it_rebuilds_the_face": "It moves atoms of the slab by up to about 1.3 Å."}, "known_errors": ["Against 9 binding energies of H, O and small molecules on Ru, Rh and Ir, derived from measurements, the mean absolute error was 0.33 eV (29% of the mean size) in rev-vdW-DF2, 0.49 (43%) in r²SCAN+rVV10, 0.33 (29%) in optB88-vdW and 0.29 (25%) in RPBE. In rev-vdW-DF2, all of them were too strong. RPBE's error is mostly that of NH₃ and two alkanes, which it binds too weakly or not at all. In rev-vdW-DF2, 7 differences between them of over 0.2 eV (0.61 on average) were 25% off, and 100% had the right sign. So rev-vdW-DF2 missed our pass mark (0.2 eV and 25%, with differences under 50% off and 85% right in sign). Trends between faces are barely tested. No measured case had a halogen, a precursor or a large ligand, or was on Mo or a compound.", "That check is of clean faces. Among spectators only two values were checked, water's binding among O on Ru and CO's barrier to burning among O on Rh (with 0.44 of a layer, against the measured 0.5), and the mean absolute error was 0.18 eV (20% of the mean size) in rev-vdW-DF2, 0.33 (37%) in r²SCAN+rVV10, 0.18 (21%) in optB88-vdW and 0.27 (30%) in RPBE. These are too few for a pass.", "A lower arrangement may exist. A fragment that is no step's reactant has seldom had such a start.", "Of 161 random states and tops on covered faces, a search twice as long from another seed found one lower by over 0.1 eV for 29 (18%), by 1.12 eV at most, and only a higher one for 25. It found one for 1 of the 2 that had none.", "In 14 random cases with no spin in the narrower cells, VASP's r²SCAN+rVV10 gave the saddles' heights over their two ends within 0.008 eV of this program's on average (1.0% of their mean size), and 0.04 eV at worst."], "search": "The learned potential PET-MAD relaxed 40 starts, and then 16 changes to the lowest. The starts brought the free molecule down onto the layer, and as that could bond its centre to the surface, 24 more were docked. Another learned potential relaxed the lowest again, with more starts. DFT relaxed 2 of the proposed structures.", "reaction": "H2(g) → H2*", "its_energy_eV": {"covered": {"rev-vdW-DF2": -0.51, "r²SCAN+rVV10": -0.7, "optB88-vdW": -0.43, "RPBE": -0.3, "range": "0.40 eV, 82% of their mean size (0.27 eV without RPBE)", "signs": "agree"}, "clean": {"rev-vdW-DF2": -0.05, "r²SCAN+rVV10": -0.04, "optB88-vdW": -0.06, "RPBE": 0.02}}, "rise_from_the_clean_face_eV": {"rev-vdW-DF2": -0.46, "r²SCAN+rVV10": -0.66, "optB88-vdW": -0.37, "RPBE": -0.32, "range": "0.34 eV, 75% of their mean size (0.29 eV without RPBE)", "signs": "agree"}, "in_rev-vdW-DF2": {"bonded": "H to 1 Ni (×2)", "bonded_on_the_clean_face": "no bond to the slab", "bonds_to_the_slab_Å": {"H1–Ni(l)": [1.64], "H2–Ni(l)": [1.65]}, "own_bonds_Å": {"H1–H2": 0.84}, "bader_charge_e": -0.01, "bader_charges_e": {"H1": -0.01, "H2": -0.01}, "work_function_eV": {"the_layer_alone": 5.04, "with_it": 4.84}, "wavenumbers_cm-1": "52 296 297 910 1467 3074", "structure_Å": "H1 0.00 0.00 2.27; H2 -0.48 -0.68 2.27; Ni(l) -0.24 -0.34 0.68"}, "notes": ["H2* is bound differently on the clean face (no bond to the slab), so the two faces' values are of unlike states."], "run_times": ["a search for a fragment's layers with the learned potential PET-MAD (135 atoms): 3,081 s on 16 vCPUs (AMD EPYC).", "anneals by molecular dynamics, and relaxations with a learned potential, and not DFT (123 atoms): 106 s on one shared H100.", "relaxations with a learned potential, and not DFT, 2 runs (123 to 125 atoms): 2 to 4 s each on one shared H100.", "rev-vdW-DF2 relaxation of a slab in our DFT code, 5 runs (123 to 125 atoms): 142 to 244 s each on 16 vCPUs (AMD EPYC).", "rev-vdW-DF2 single point on a slab in our DFT code, with a search for lower electronic states, 3 runs (123 to 125 atoms): 33 to 534 s each on 16 vCPUs (AMD EPYC, Intel Xeon).", "a search for a fragment's poses with the learned potential PET-MAD (125 atoms): 413 s on 16 vCPUs (AMD EPYC).", "r²SCAN+rVV10 single point on a slab in our DFT code, with a search for lower electronic states, 2 runs (123 to 125 atoms): 295 to 413 s each on 16 vCPUs (AMD EPYC, Intel Xeon).", "optB88-vdW single point on a slab in our DFT code, with a search for lower electronic states, 2 runs (123 to 125 atoms): 88 to 96 s each on 16 vCPUs (AMD EPYC).", "RPBE single point on a slab in our DFT code, with a search for lower electronic states, 2 runs (123 to 125 atoms): 55 to 72 s each on 16 vCPUs (AMD EPYC).", "r²SCAN+rVV10 single point on a slab in our DFT code, with a search for lower electronic states, 2 runs (123 to 125 atoms): 359 to 535 s each on 32 vCPUs (AMD EPYC, Intel Xeon).", "rev-vdW-DF2 force constants of an adsorbate by finite differences in our DFT code (125 atoms): 285 s on 16 vCPUs (Intel Xeon)."]}